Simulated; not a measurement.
{"formula": "LaMg4Ru", "space_group": "Pmma", "property": "electric field gradients and quadrupole couplings", "method": {"name": "r²SCAN", "program": "dft", "known_error": "In our tests on 74 crystals, 83 quadrupole couplings of various elements lay typically 10% from the measured ones, and within 25% four times in five, though small ones can be far off."}, "notes": ["The gradients are for atoms at rest. Vzz is the tensor's principal value of largest size. A coupling is the size of eQVzz/h, for the isotope's tabulated quadrupole moment Q (Stone, IAEA, INDC(NDS)-0833, 2021). A site's number counts its element's sites in the structure's order."], "caution": "Some of these results are doubtful; see the notes after them.", "structure": {"cell": {"a": 8.477, "b": 4.526, "c": 7.33}, "sites": [["La", "2e", 0.25, 0, 0.4353], ["Mg", "2a", 0, 0, 0], ["Mg", "2f", 0.25, 0.5, 0.0355], ["Mg", "4j", 0.0588, 0.5, 0.7072], ["Ru", "2e", 0.25, 0, 0.7601]], "relaxed_in": "r²SCAN", "starting_structure": "a calculated one from the Alexandria database"}, "values": {"sites": {"La": {"Vzz_1e21_V_per_m2": 21.0, "asymmetry": 0.16, "Vzz_axis": "along c (towards a neighbouring Ru)", "isotope": "139La", "quadrupole_coupling_size_MHz": 105, "highest_NQR_line_MHz": 22.3}, "Mg1": {"Vzz_1e21_V_per_m2": -2.81, "asymmetry": 0.36, "isotope": "25Mg", "quadrupole_coupling_size_MHz": 13.5, "highest_NQR_line_MHz": 3.96}, "Mg2": {"Vzz_1e21_V_per_m2": -1.03, "asymmetry": 0.99, "isotope": "25Mg", "quadrupole_coupling_size_MHz": 4.95, "highest_NQR_line_MHz": 1.31}, "Mg3": {"Vzz_1e21_V_per_m2": 1.24, "asymmetry": 0.15, "isotope": "25Mg", "quadrupole_coupling_size_MHz": 5.95, "highest_NQR_line_MHz": 1.78}, "Ru": {"Vzz_1e21_V_per_m2": 14.5, "asymmetry": 0.23, "isotope": "101Ru", "quadrupole_coupling_size_MHz": 161, "highest_NQR_line_MHz": 47.8}}}, "ground_state": {"method": "r²SCAN", "program": "dft", "energy_above_hull_meV_per_atom": 2, "magnetic_order": "none"}, "notes_on_the_results": {"notes": ["At Mg1, Mg2, Mg3 and Ru, a coarser mesh of k-points may change the gradient by up to a quarter, or by 0.04 × 10²¹ V/m² where it is small.", "Where the asymmetry is near 1, Vzz's sign and axis say little."]}, "run_times": {"this_property": ["r²SCAN single point with electric field gradients, 2 runs (12 atoms): 11 s (320 k-points) and 17 s (672 k-points) on 16 vCPUs (AMD EPYC)."]}}